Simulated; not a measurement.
{"formula": "Ba2ScO3F", "space_group": "I4mm", "property": "point defect", "of": {"defect": "Ho on Sc's site"}, "method": {"name": "r²SCAN supercell at one k-point, searched from several starting structures in PBEsol, corrected for its size, and set against HSE06's band edges, with the 4f electrons of Ho held in the core, as many as Ho³⁺ has", "program": "VASP 6.6.1, with our DFT code for the band edges and the permittivity, and pydefect 0.10.1 for the correction", "known_error": "This sort of defect wasn't checked systematically, but donors' levels deeper than 0.1 eV were 0.4 eV from measured ones on average, and anion vacancies' 0.6 eV; any level at which the 4f shell of Ho gains or loses an electron is missing, and so is any charge that needs one; formation energies were 0.5 eV off for Schottky and Frenkel pairs, nearly all in halides, and a like calculation of neutral oxygen vacancies was 0.8 eV off."}, "notes": ["Charges from +2 to −2 were calculated, in a supercell of 63 atoms whose images lie 11.1 Å apart. There, at one mean-value k-point, away from Γ, VASP relaxed 15 defect structures with PBEsol, and then, with r²SCAN, the best at each charge that the defect held. A relaxation stops, often at its first step in the second functional, once it is predicted to gain under 4 meV more in the first or 8 meV in the second, and that gain is counted. One that runs out of steps may have up to 50 meV left. The size correction (after Kumagai and Oba) uses a static permittivity of 12 to 21 by axis.", "An electron that might trap itself beside it wasn't sought. Only the nearest neighbours are listed, so longer bonds may be left out.", "The remaining notes are on the crystal's structure and ground state.", "The gap in r²SCAN is typically 20 to 30% too narrow, by our tests."], "caution": "Some of these results are doubtful; see the notes after them.", "values": {"stable_charges": null, "transition_levels": null, "formation_energy_with_fermi_level_at_valence_band_top_eV": null, "formation_energy_with_fermi_level_in_mid_gap_eV": null}, "structure": {"cell": {"a": 4.148, "c": 13.523}, "sites": [["Ba", "2a", 0, 0, 0], ["Ba", "2a", 0, 0, 0.275], ["Sc", "2a", 0, 0, 0.6258], ["O", "2a", 0, 0, 0.4764], ["O", "4b", 0, 0.5, 0.1447], ["F", "2a", 0, 0, 0.8036]], "relaxed_in": "r²SCAN", "starting_structure": "a calculated one from the Materials Project"}, "ground_state": {"method": "r²SCAN", "program": "our DFT code", "energy_above_hull_meV_per_atom": 0, "magnetic_order": "none"}, "notes_on_the_results": {"notes": ["The band edges are HSE06's, by our DFT code, 5.0 eV apart. Aligned by the mean electrostatic potential, HSE06's valence-band top lies 0.72 eV below r²SCAN's, and its conduction-band bottom 0.35 eV above r²SCAN's, whose gap is 3.97 eV with the supercell's settings. Unless it is said below, a deep level stays put while those edges move, so its depth changes by that edge's shift.", "The defect's levels aren't settled, since at a charge of +2 a run didn't finish or didn't settle.", "The study goes on without counting those runs of the defect, so none of the numbers below is settled. That leaves no calculated state at a charge of +2, though one there may be stable. It may lie far lower, so any formation energy below may be far too high, and any charge beyond those that were calculated is a guess. As the Fermi level rises through the gap, the defect's charge goes from +1 to 0. (+1/0) lies 0.43 eV above the valence-band top and 4.61 eV below the conduction-band bottom: its hole traps itself on a single O (one with 4 Ba and 2 Sc neighbours). That comes from the closed shell's own orbital, counted from the band edge, which avoids the self-interaction that spreads such a carrier. This level moves with that edge, so HSE06's shift is no part of its depth. This study doesn't try the perfect crystal, which may trap a hole as deeply by itself.", "At a charge of 0, it has 5 O at 2.15 to 2.17 Å and 1 F at 2.42 Å, where Sc had 5 O at 2.02 to 2.09 Å and 1 F at 2.40 Å. At a charge of +1 the defect has the trapped hole. 55% of its orbital is on one O, with 24% in all on two more O nearby. The first O's 2 bonds to Sc, of 2.09 Å, lengthen by 0.07 Å, and its 4 bonds to Ba, of 2.72 to 2.85 Å, lengthen by 0.06 Å. Farther out, one O at 2.89 Å moves most, by 0.17 Å inwards.", "Formation energy, not settled: 0.25 eV with the Fermi level in mid-gap (−0.17 eV at the valence-band top and 0.25 eV at the conduction-band bottom), under the conditions of growth that favour the defect most, with chemical potentials, counted from the elements at 0 K, of −1.81 eV for Ho and −2.07 eV for Sc, in equilibrium with solid BaO from the Materials Project, solid BaF₂ from the Materials Project and solid Ba₃Ho₄O₉ from our own calculations. Where the energy is below zero, the defect would form until it had moved the Fermi level.", "At a charge of +1 the defect can capture an electron from the conduction-band bottom, which frees 4.61 eV. Its luminescence isn't settled, since its levels aren't, so these numbers are only for information. The atoms then move, by 2.3 amu^½ Å in mass-weighted distance, and give 0.88 eV to phonons, so the emission peaks at 3.73 eV. Of that relaxation, 0.37 eV is the correction for the cell's size, mostly for the ions' polarisation beyond it. The motion and its forces are only those within the cell. By the forces that set off that motion, the phonons' mean energy is 52 meV, and so the Huang–Rhys factor is 17. That makes the band 0.51 eV wide at half its height in the cold, and 0.58 eV at 300 K. The two states' parabolas cross 3.9 eV up, which is the classical barrier to capture without light. Any error in HSE06's gap passes into these energies.", "At a charge of +2 at least one starting structure didn't settle, or rearranged the whole cell, and is left out. The 4f electrons of Ho are held in the core, so any band edge, level or trapping that they would bring is left out.", "Another form of this crystal is 4 meV per atom lower, so this one may be unstable to a distortion that this supercell can't hold."]}, "run_times": {"this_property": ["Our DFT code, r²SCAN single point (7 atoms, 72 k-points): 5 s on 4 vCPUs (Intel Xeon).", "Our DFT code, HSE06 single point with band energies (7 atoms, 75 k-points, bands at 2 k-points): 17 s on 16 vCPUs (Intel Xeon).", "Our DFT code, r²SCAN single point with band energies (7 atoms, 147 k-points, bands at 4 k-points): 5 s on 4 vCPUs (Intel Xeon).", "Our DFT code, r²SCAN DFPT Γ-point phonons, permittivity and Born charges with their ground state (7 atoms, 72 k-points, further k-points of its own for the field's response): 31 s on 4 vCPUs (AMD EPYC).", "pydefect, finite-size charge corrections, 17 runs: 1 to 4 s each on 4 vCPUs (AMD EPYC), summing to 39 s.", "Its runs, timed or not, include those on the perfect crystal, and any on an element, but not those behind its hull of competing phases."]}}